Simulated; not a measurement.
{"formula": "NiH3IO6·6H2O", "space_group": "Pc", "property": "orbital make-up of the electronic states", "method": {"name": "r²SCAN+rVV10, with Löwdin's projections of the states", "program": "our DFT code", "known_error": "In our tests on 61 crystals, our DFT code and VASP agreed within 0.05 eV on a centre and 1 point on a share nine times in ten, but another choice of orbitals often changes a share by 10 to 60% of itself, and typically moves a centre by 0.1 eV, or by 0.3 for an early metal's d and 0.7 for a metal's p."}, "notes": ["Our DFT code projects the states on free atoms' orbitals, made orthogonal by Löwdin's method, and our own script averages over energy, so counts and shares are approximate.", "A shell's centre is the mean energy of the middle 80% of its filled states, over all its element's atoms, and its marks are the means around their 10% and 90% points. Its count includes its share of the bonds, so a formally empty shell has one too.", "What a shell has below the lowest energy that is counted, as in the 2s bands of N, O and F, is left out, so its count can be short.", "Energies are from the valence-band top, and states are counted down to −12 eV. A shell may have gaps between its marks, so its centre is a mean and needn't be a level. Weight in a distant band can pull a mark far out, and the centre too.", "The shares of the highest filled and the lowest empty state are means over any states that are degenerate with them. Those within 0.3 eV can differ, since a flatter band nearby can outweigh that state.", "The rest of the states lies in shells that aren't named, such as most elements' outer s, or in no orbital, as between the atoms. At the lowest empty state it is so large that the named shells are a poor description. Most metals' empty p shells aren't projected on, so their neighbours' counts and shares take in part of that weight.", "These states are calculated without spin–orbit coupling, which would split I 5p.", "The remaining notes are on the crystal's structure and ground state.", "Without a U, the gap in r²SCAN+rVV10 of a compound with moments on an open d shell can be several times too narrow.", "r²SCAN+rVV10 can choose the wrong magnetic order, or give one to a crystal that really has none."], "caution": "The crystal's structure or ground state is in some doubt; see the notes after the results.", "structure": {"cell": {"a": 5.094, "b": 9.711, "c": 10.31, "beta": 116.9}, "sites": [["Ni", "2a", -0.0101, 0.2118, -0.001], ["H", "2a", -0.0081, 0.4205, 0.831], ["H", "2a", 0.032, 0.1177, 0.2477], ["H", "2a", 0.0417, 0.3672, 0.2723], ["H", "2a", 0.0494, 0.275, 0.7724], ["H", "2a", 0.2887, 0.01, 0.4893], ["H", "2a", 0.3094, 0.4305, 0.1427], ["H", "2a", 0.4542, 0.2965, 0.2305], ["H", "2a", 0.4615, 0.3307, 0.9367], ["H", "2a", 0.4988, 0.1344, 0.7686], ["H", "2a", 0.5349, 0.3827, 0.5767], ["H", "2a", 0.5349, 0.0999, 0.0715], ["H", "2a", 0.5363, 0.1853, 0.4129], ["H", "2a", 0.6906, 0.0025, 0.8389], ["H", "2a", 0.7259, 0.4371, 0.0023], ["H", "2a", 0.9888, 0.0116, 0.6464], ["I", "2a", 0.036, 0.2835, 0.4976], ["O", "2a", 0.0801, 0.3288, 0.8599], ["O", "2a", 0.1199, 0.1738, 0.6558], ["O", "2a", 0.2356, 0.1729, 0.4266], ["O", "2a", 0.2642, 0.3395, 0.1698], ["O", "2a", 0.3232, 0.0894, 0.0095], ["O", "2a", 0.3735, 0.3986, 0.6053], ["O", "2a", 0.6861, 0.1746, 0.3756], ["O", "2a", 0.6751, 0.3382, 0.9964], ["O", "2a", 0.7026, 0.1013, 0.8236], ["O", "2a", 0.8125, 0.4016, 0.542], ["O", "2a", 0.9288, 0.086, 0.1458], ["O", "2a", 0.932, 0.3991, 0.3244]], "relaxed_in": "r²SCAN+rVV10", "starting_structure": "a calculated one from the Materials Project"}, "values": {"filled_shells": {"Ni 3d": {"electrons_per_atom": 8.2, "centre_eV": -1.08, "lower_mark_eV": -4.5, "upper_mark_eV": -0.1}, "H 1s": {"electrons_per_atom": 0.3, "centre_eV": -7.68, "lower_mark_eV": -8.7, "upper_mark_eV": -4.8}, "I 5p": {"electrons_per_atom": 1.5, "centre_eV": -7.35, "lower_mark_eV": -9.0, "upper_mark_eV": -4.9}, "O 2p": {"electrons_per_atom": 5.0, "centre_eV": -4.19, "lower_mark_eV": -8.2, "upper_mark_eV": -1.7}}, "shares_within_0.3_eV_of_the_valence_band_top_percent": {"Ni 3d": 88, "O 2p": 11, "the rest": 1}, "shares_within_0.3_eV_of_the_conduction_band_bottom_percent": {"O 2p": 52, "H 1s": 8, "I 5p": 1, "the rest": 39}, "shares_of_the_highest_filled_state_percent": {"Ni 3d": 85, "O 2p": 15}, "shares_of_the_lowest_empty_state_percent": {"O 2p": 47, "H 1s": 12, "I 5p": 1, "the rest": 41}, "other_spins_edge_below_the_valence_band_top_eV": 0.3, "other_spins_edge_above_the_conduction_band_bottom_eV": 0.01, "top_and_bottom_have_opposite_spins": true}, "ground_state": {"method": "r²SCAN+rVV10", "program": "our DFT code", "energy_above_hull_meV_per_atom": 5, "magnetic_order": "ferromagnetic", "kind_of_order_is_decided_in_this_method": false}, "notes_on_the_results": {"notes": ["The remaining notes are on the crystal's structure and ground state.", "The magnetic order is undecided, since the lowest states are too close to rank with confidence."]}, "run_times": {"this_property": ["Our DFT code, r²SCAN+rVV10 single point with density of states (58 atoms, 45 k-points, 396-point k-mesh for the density of states, spin-polarised): 10 min on 16 vCPUs (Intel Xeon)."]}}